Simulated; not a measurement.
{"formula": "LaY2Ga6", "space_group": "P6/mmm", "property": "plasma frequency and Fermi velocity", "method": {"name": "r²SCAN", "program": "The DFT code and BoltzTraP2 26.3.1", "known_error": "In our tests on 28 metals, its plasma frequencies missed the measured ones by 13% in the median and were mostly too high, most of all in the magnets Fe and FeSn, at 1.7 and 2.6 times the measured."}, "notes": ["BoltzTraP2 interpolated the bands from 108 irreducible k-points. The sums over the Fermi surface are at 300 K, without spin–orbit coupling. The plasma frequency is Drude's, unscreened. All electrons are taken to have one mean free path λ, which isn't calculated. Correlations that make electrons heavier are left out."], "structure": {"cell": {"a": 7.307, "c": 4.26}, "sites": [["La", "1a", 0, 0, 0], ["Y", "2c", "1/3", "2/3", 0], ["Ga", "6k", 0.3356, 0, 0.5]], "relaxed_in": "r²SCAN", "starting_structure": "a calculated one from the Alexandria database"}, "values": {"plasma_frequency_eV": 4.09, "rms_fermi_velocity_1e5_m_per_s": 6.01, "resistivity_times_mean_free_path_1e-16_ohm_m2": 18.5, "lowest_plasma_frequency_eV": 3.87, "highest_plasma_frequency_eV": 4.19, "resistivity_times_mean_free_path_along_best_axis_1e-16_ohm_m2": 17.8, "resistivity_times_mean_free_path_along_worst_axis_1e-16_ohm_m2": 20.0}, "ground_state": {"method": "r²SCAN", "program": "dft", "energy_above_hull_meV_per_atom": 11, "magnetic_order": "none"}, "notes_on_the_results": {"notes": ["The plasma frequency is 4.19 eV in the ab plane and 3.87 along c, with a root mean square of 4.09. On their own k-mesh, these sums have 0.39 states per eV and atom at the Fermi level.", "The resistivity times λ is 17.8 × 10⁻¹⁶ Ω m² in the ab plane and 20.0 along c, with a harmonic mean of 18.5."]}, "run_times": {"this_property": ["r²SCAN single point with band energies (9 atoms, 324 k-points, bands at 48 k-points): 18 s on 4 vCPUs (AMD EPYC).", "r²SCAN single point with band energies, 2 runs (9 atoms, 324 k-points): 9 s (bands at 108 k-points) and 13 s (bands at 320 k-points) on 16 vCPUs (AMD EPYC).", "BoltzTraP2, band interpolation and Boltzmann transport, 2 runs (9 atoms, 6 bands): 5 s (48 irreducible k-points) and 5 s (108 irreducible k-points) on 4 vCPUs (AMD EPYC).", "Together these used 7.7 vCPU-minutes."]}}